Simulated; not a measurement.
{"formula": "BaTeS2", "space_group": "Imm2", "property": "electric field gradients and quadrupole couplings", "method": {"name": "r²SCAN+rVV10", "program": "dft", "known_error": "In our tests on 74 crystals, 83 quadrupole couplings of various elements lay typically 10% from the measured ones, and within 25% four times in five, though small ones can be far off."}, "notes": ["The gradients are for atoms at rest. Vzz is the tensor's principal value of largest size. A coupling is the size of eQVzz/h, for the isotope's tabulated quadrupole moment Q (Stone, IAEA, INDC(NDS)-0833, 2021).", "Spin–orbit coupling is left out, which can move the gradients at and beside Te. In our tests it moved some heavy elements' by next to nothing, and Bi's in Bi₂Se₃ by over half.", "The remaining notes are on the crystal's structure and ground state.", "Without spin–orbit coupling, a narrow gap in r²SCAN+rVV10 of a compound of Sb, Te, Hg or Tl can be too wide as well as too narrow."], "caution": "The crystal's structure or ground state is in some doubt; see the notes after the results.", "structure": {"cell": {"a": 5.018, "b": 8.851, "c": 5.477}, "sites": [["Ba", "2a", 0, 0, 0], ["Te", "2b", 0, 0.5, 0.0164], ["S", "4d", 0, 0.3016, 0.3168]], "relaxed_in": "r²SCAN+rVV10", "starting_structure": "a calculated one from the Alexandria database"}, "values": {"sites": {"Ba": {"Vzz_1e21_V_per_m2": 10.9, "asymmetry": 0.49, "isotope": "137Ba", "quadrupole_coupling_size_MHz": 62.4, "highest_NQR_line_MHz": 32.4}, "Te": {"Vzz_1e21_V_per_m2": -91.3, "asymmetry": 0.39}, "S": {"Vzz_1e21_V_per_m2": 23.8, "asymmetry": 0.13, "Vzz_axis": "towards a neighbouring Te", "isotope": "33S", "quadrupole_coupling_size_MHz": 40.0, "highest_NQR_line_MHz": 20.0}}}, "ground_state": {"method": "r²SCAN+rVV10", "program": "dft", "energy_above_hull_meV_per_atom": 62, "magnetic_order": "none"}, "notes_on_the_results": {"notes": ["Among the atoms of S, Vzz lies along 2 different directions.", "By Löwdin's projections, S's p orbital along the axis of Vzz holds 1.15 electrons, and the two across it 1.74 each on average. These counts move charge from anions to cations, so they compare only between sites with like neighbours, and to about 0.03 electron. In our tests such counts followed large changes of a gradient, but not always those of about 10%.", "The remaining notes are on the crystal's structure and ground state.", "The crystal's relaxation moved far from the starting structure.", "The crystal's relaxation began in space group Cm with 4 atoms in the primitive cell, and ended within 0.03 Å of the higher symmetry of space group Imm2."]}, "run_times": {"this_property": ["r²SCAN+rVV10 single point with electric field gradients (4 atoms, 300 k-points): 16 s on 4 vCPUs (AMD EPYC).", "r²SCAN+rVV10 single point (4 atoms, 300 k-points): 21 s on 4 vCPUs (AMD EPYC).", "Together these used 2.5 vCPU-minutes."]}}